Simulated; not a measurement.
{"formula": "Cr(NH3)3Br3", "space_group": "P-1", "property": "magnetic ground state among collinear orders", "method": {"name": "r²SCAN+U+rVV10 (U = 1 eV on Cr)", "program": "dft", "known_error": "On oxides and halides with a U in our tests, it told rightly whether a magnet has a net moment or is an antiferromagnet in 158 of 184, missed measured ordered moments by 0.3 μB on average, and gave an order to 10 of 11 that really have none. Its competing phases and elements may have used any of our builds. Put on one zero, their energies agreed within 0.13 meV per atom in nine of ten, but about one magnetic run in fifty ended in another state."}, "notes": ["The moments are spins alone, and a site's is that within a sphere whose radius is about 0.4 of its atom's shortest bond.", "A label such as Cr1 counts that element's sites, in the structure's order.", "In our tests on oxides, the gap in r²SCAN with a U missed measured ones by 0.5 eV on average, and was about as often too wide as too narrow."], "caution": "Some of these results are doubtful; see the notes after them.", "values": {"magnetic_order": "ferromagnetic", "kind_of_order_is_decided_in_this_method": false, "net_moment_μB_per_formula_unit": 3.0, "magnetisation_T": 0.18, "site_moments_μB": {"Cr1": 2.57, "Cr2": 2.59}, "list_of_orders": [{"order": "spins opposed in all of the Cr1–Cr1 pairs at 5.85 Å, all of the Cr1–Cr2 pairs at 6.47 Å and all at 6.61 Å", "energy_meV_per_magnetic_atom": -0.7}, {"order": "spins opposed in all of the Cr1–Cr1 pairs at 5.85 Å, half of the Cr1–Cr2 pairs at 6.47 Å and half at 6.61 Å", "energy_meV_per_magnetic_atom": -0.4}, {"order": "spins opposed in none of the Cr1–Cr1 pairs at 5.85 Å, all of the Cr1–Cr2 pairs at 6.47 Å and none at 6.61 Å", "energy_meV_per_magnetic_atom": -0.3}, {"order": "parallel spins", "energy_meV_per_magnetic_atom": 0}]}, "structure": {"cell": {"a": 5.852, "b": 6.802, "c": 9.905, "alpha": 85.6, "beta": 86.72, "gamma": 84.47}, "sites": [["Cr", "1a", 0, 0, 0], ["Cr", "1h", 0.5, 0.5, 0.5], ["N", "2i", 0.1979, 1.0068, 0.8172], ["N", "2i", 0.2042, 0.755, 0.079], ["N", "2i", 0.2593, 0.3327, 0.4296], ["H", "2i", 0.1311, 0.9342, 0.7446], ["H", "2i", 0.1361, 0.6242, 0.0709], ["H", "2i", 0.1246, 0.3103, 0.4976], ["H", "2i", 0.2285, 0.765, 0.1798], ["H", "2i", 0.2156, 0.1492, 0.7793], ["H", "2i", 0.1884, 0.3934, 0.3427], ["H", "2i", 0.3611, 0.9419, 0.8293], ["H", "2i", 0.3656, 0.7407, 0.0333], ["H", "2i", 0.3312, 0.1949, 0.409], ["Br", "2i", 0.2652, 0.8156, 0.4221], ["Br", "2i", 0.2585, 0.2227, 0.0915], ["Br", "2i", 0.2868, 0.5053, 0.7285]], "relaxed_in": "r²SCAN+U+rVV10 (U = 1 eV on Cr)", "starting_structure": "a measured one from the Crystallography Open Database"}, "ground_state": {"method": "r²SCAN+U+rVV10", "program": "dft", "energy_above_hull_meV_per_atom": 0}, "notes_on_the_results": {"notes": ["By their coarse meshes of k-points, the list's energies can be several meV off.", "The lowest orders that were compared lie within 1 meV per magnetic atom of each other, so in this method the crystal would order only below about 10 K, if at all, unless other pairs of spins couple more strongly.", "The magnetic order is undecided, since the lowest states are too close to rank with confidence. One of them has opposed spins and no net moment, and the values are for another.", "No state is clearly lower than this one, of those found from 13 collinear starts. The list's distances and energies, per Cr, are from rougher runs with fewer k-points, on the structure relaxed from parallel spins. With the full k-points, and relaxed only where that promised a gain, the best other state lies 0.7 meV per Cr lower. That is so slight that parallel spins are shown by convention. The gap depends on the order: in r²SCAN+U+rVV10 and on the same k-points, another state, with opposed spins and no net moment, has a gap that is 0.05 eV wider. The list leaves out further states, from −0.1 up."]}}